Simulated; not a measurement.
{"pair": "V–Br", "atomic_numbers": [23, 35], "series": ["Short-range repulsion between V and another atom", "Short-range repulsion between Br and another atom"], "about": "The energy of two neutral atoms as they're pushed together, over that of the separate atoms in the same method. It sets how an ion scatters and slows in plasma etching, sputtering and implantation. Each value is that of the lowest electronic state found with the nuclei at rest. A real collision can be too fast to stay in that state, and can eject electrons, and in a solid the neighbours change the last few eV.", "method": "All-electron calculations in PySCF, spin-unrestricted, with scalar relativity (spin-free X2C), Gaussian nuclei, density fitting and no spin–orbit coupling. The basis is Dyall's uncontracted all-electron triple-zeta one, to which we added even-tempered diffuse functions, and d and f functions in its gaps. It has no counterpoise correction. Of the functionals, r²SCAN is the main one, and only ωB97M-V has a term for dispersion.", "search": "At each distance r²SCAN searched the spins and the numbers of filled σ, π, δ and φ orbitals, in the like double-zeta basis, with real orbitals and the symmetry C2v. It moved one electron at a time, tried the neighbouring distances' configurations and orbitals, and tried opposite spins on the two atoms. The other methods ranked up to twelve of its configurations within 2 eV of its lowest, in that basis. Its own lowest few and each of theirs were then run in the triple-zeta basis, where each method gives its lowest. They all start from r²SCAN's orbitals, so they can miss a state that it puts higher or lacks, as where Hartree–Fock would part the two spins further, or slide into another of the same symmetry. No solution's stability was tested, so one may be a saddle point, and too high. For each free atom, up to eight within 2 eV were run in every method. A d-block atom was also run from every high-spin filling of its s and d orbitals, and of their hybrids. Under about 100 eV, Hartree–Fock then made a like search of its own for the pair, and gives the lower of its two results. MP2 and CCSD(T) weren't run on that search's states.", "correlated_methods": "CCSD(T) is unrestricted MP2 in the triple-zeta basis, plus the difference between CCSD(T) and MP2 in the double-zeta one, without its highest empty orbitals. For the pair it's the lowest over the configurations that are lowest in r²SCAN, ωB97M-V or MP2. A run with an amplitude over 0.6 has broken down, and isn't counted, for the pair or for an atom. CCSD(T) also needs the same Hartree–Fock determinant in both bases. So under 100 eV it isn't given where a jump in the difference between their MP2 correlation energies suggests otherwise, as at about 0.2% of points. MP2 and CCSD(T) correlate the outer 30 of the 58 electrons, and are given only at distances where a gap still lies between those and the rest. In MP2 tests of four heavy pairs that freeze shallow shells, that raised the repulsion by up to 4% at 20 to 110 eV, and by up to 16% at a few eV.", "formulas": "ZBL, Kr–C and Molière aren't calculations of this pair. They're the general screened Coulomb formulas that simulators of sputtering and implantation use, with the last two on Firsov's screening length, as in SDTrimSP's manual (Mutzke et al., report IPP 2019-02).", "numerical_checks": "A sample of 89 pairs was searched again, about twice as widely. Atoms with open d shells are the hardest to search, and there is one such atom in 39 of those pairs, and two in 14. Of the sample's 1845 distances, the second search was over 0.05 eV lower at 5 (at worst by 0.08 eV, for Mg–La at 2.2 Å, or 4% of its energy of 2.11 eV), and the first at 4 (at worst by 0.12 eV, for Br–Zr at 2 Å, or 7.1% of its energy of -1.67 eV). At 24 test geometries of 12 pairs, a much finer grid, exact integrals on the same density, and dropping fewer nearly dependent functions each moved r²SCAN's repulsion by at most 0.004 eV, and at most 0.7%.", "lab_check": "This sort of pair hasn't been checked against measurements, which we have only for pairs of noble gases. Pairs of noble gases missed our check against 26 curves of 14 pairs, which were fitted to the scattering of fast beams between 1954 and 1974, and mostly come from one review (Leonas, Sov. Phys. Usp. 15, 266 (1973)). At the middles of those curves, from 0.4 to 78 eV, r²SCAN's closest approach is off by a mean 5.4% (the mark was 5%, the signed mean is +3.7% and the worst 13%), CCSD(T)'s by 5.4% and the ZBL formula's by 9.7%. In its changes between pairs, of a mean 0.61 Å, r²SCAN is off by 21% (the mark was a third), with the right sign in 219 of the 222 over 0.1 Å.", "doubts": ["CCSD(T) puts the free V atom's configuration that is lowest in r²SCAN 0.3 eV over another. So the two methods' curves end in unlike atoms, and r²SCAN's last few eV are less sure, as are the formulas' errors against them.", "Some of these results are doubtful; see the notes after them."], "free_atoms_in_r²SCAN": {"V": {"spin": 5, "highest_filled_level_eV": -2.8, "spin_in_other_methods": {"ωB97M-V": 3, "Hartree–Fock": 3, "CCSD(T)": 3}}, "Br": {"spin": 1, "highest_filled_level_eV": -7.75}}, "energies_eV": [{"distance_Å": 0.25, "r²SCAN": 8565.0, "LDA": 8544.8, "PBE0": 8560.8, "ωB97M-V": 8565.2, "Hartree–Fock": 8575.3, "ZBL": 8646.4, "Kr–C": 8627.7, "Molière": 8590.3}, {"distance_Å": 0.3, "r²SCAN": 5598.9, "LDA": 5581.6, "PBE0": 5595.3, "ωB97M-V": 5599.2, "Hartree–Fock": 5607.2, "ZBL": 5625.8, "Kr–C": 5663.7, "Molière": 5825.1}, {"distance_Å": 0.35, "r²SCAN": 3882.6, "LDA": 3867.2, "PBE0": 3879.6, "ωB97M-V": 3882.7, "Hartree–Fock": 3891.5, "ZBL": 3819.3, "Kr–C": 3870.7, "Molière": 4134.6}, {"distance_Å": 0.4, "r²SCAN": 2664.9, "LDA": 2653.1, "PBE0": 2662.6, "ωB97M-V": 2665.1, "Hartree–Fock": 2671.2, "MP2": 2665.8, "CCSD(T)": 2666.9, "ZBL": 2680.5, "Kr–C": 2727.6, "Molière": 3031.3}, {"distance_Å": 0.45, "r²SCAN": 1862.4, "LDA": 1852.9, "PBE0": 1860.8, "ωB97M-V": 1862.8, "Hartree–Fock": 1867.3, "MP2": 1862.1, "CCSD(T)": 1863.2, "ZBL": 1932.2, "Kr–C": 1969.7, "Molière": 2275.1}, {"distance_Å": 0.5, "r²SCAN": 1343.5, "LDA": 1335.5, "PBE0": 1342.4, "ωB97M-V": 1343.9, "Hartree–Fock": 1348.0, "MP2": 1342.7, "CCSD(T)": 1343.9, "ZBL": 1423.6, "Kr–C": 1451.6, "Molière": 1737.5}, {"distance_Å": 0.6, "r²SCAN": 762.4, "LDA": 756.2, "PBE0": 761.9, "ωB97M-V": 763.1, "Hartree–Fock": 767.8, "MP2": 761.5, "CCSD(T)": 762.9, "ZBL": 813.8, "Kr–C": 828.0, "Molière": 1051.4}, {"distance_Å": 0.7, "r²SCAN": 467.3, "LDA": 462.1, "PBE0": 467.3, "ωB97M-V": 468.4, "Hartree–Fock": 474.0, "MP2": 466.3, "CCSD(T)": 468.4, "ZBL": 490.1, "Kr–C": 497.2, "Molière": 657.9}, {"distance_Å": 0.8, "r²SCAN": 293.5, "LDA": 288.6, "PBE0": 293.5, "ωB97M-V": 294.5, "Hartree–Fock": 301.1, "MP2": 292.3, "CCSD(T)": 294.5, "ZBL": 306.8, "Kr–C": 310.4, "Molière": 421.1}, {"distance_Å": 0.9, "r²SCAN": 184.9, "LDA": 180.5, "PBE0": 185.0, "ωB97M-V": 185.7, "Hartree–Fock": 191.8, "MP2": 183.3, "CCSD(T)": 185.6, "ZBL": 197.9, "Kr–C": 199.6, "Molière": 274.1}, {"distance_Å": 1.0, "r²SCAN": 117.0, "LDA": 113.2, "PBE0": 117.3, "ωB97M-V": 117.9, "Hartree–Fock": 122.8, "MP2": 114.8, "CCSD(T)": 117.8, "ZBL": 130.8, "Kr–C": 131.3, "Molière": 180.7}, {"distance_Å": 1.1, "r²SCAN": 74.92, "LDA": 72.38, "PBE0": 75.17, "ωB97M-V": 75.88, "Hartree–Fock": 79.27, "MP2": 74.19, "CCSD(T)": 75.52, "ZBL": 88.24, "Kr–C": 87.88, "Molière": 120.3}, {"distance_Å": 1.2, "r²SCAN": 48.8, "LDA": 45.88, "PBE0": 49.01, "ωB97M-V": 49.24, "Hartree–Fock": 52.93, "MP2": 47.98, "CCSD(T)": 49.16, "ZBL": 60.63, "Kr–C": 59.63, "Molière": 80.8}, {"distance_Å": 1.3, "r²SCAN": 31.08, "LDA": 28.36, "PBE0": 31.16, "ωB97M-V": 31.29, "Hartree–Fock": 36.34, "MP2": 30.17, "CCSD(T)": 31.23, "ZBL": 42.35, "Kr–C": 40.9, "Molière": 54.64}, {"distance_Å": 1.4, "r²SCAN": 19.37, "LDA": 16.91, "PBE0": 19.44, "ωB97M-V": 19.49, "Hartree–Fock": 24.21, "MP2": 18.53, "CCSD(T)": 19.47, "ZBL": 30.03, "Kr–C": 28.3, "Molière": 37.17}, {"distance_Å": 1.5, "r²SCAN": 11.54, "LDA": 9.323, "PBE0": 11.61, "ωB97M-V": 11.58, "Hartree–Fock": 15.79, "MP2": 10.89, "CCSD(T)": 11.6, "ZBL": 21.59, "Kr–C": 19.71, "Molière": 25.41}, {"distance_Å": 1.6, "r²SCAN": 6.072, "LDA": 4.289, "PBE0": 6.309, "ωB97M-V": 6.259, "Hartree–Fock": 9.834, "MP2": 5.791, "CCSD(T)": 6.391, "ZBL": 15.72, "Kr–C": 13.81, "Molière": 17.45}, {"distance_Å": 1.8, "r²SCAN": -0.155, "LDA": -1.351, "PBE0": 0.047, "ωB97M-V": 0.277, "Hartree–Fock": 2.609, "MP2": 0.023, "CCSD(T)": 0.374, "ZBL": 8.62, "Kr–C": 6.873, "Molière": 8.327}, {"distance_Å": 2.0, "r²SCAN": -2.845, "LDA": -3.727, "PBE0": -2.67, "ωB97M-V": -2.516, "Hartree–Fock": -0.979, "MP2": -2.458, "CCSD(T)": -2.337, "ZBL": 4.916, "Kr–C": 3.469, "Molière": 4.022}], "closest_approach": {"about": "The turning point of a head-on collision with that energy in the centre-of-mass frame, by interpolating each method's energies.", "values": [{"energy_eV": 1, "distance_Å": {"r²SCAN": 1.748, "LDA": 1.695, "PBE0": 1.756, "ωB97M-V": 1.766, "Hartree–Fock": 1.866, "MP2": 1.752, "CCSD(T)": 1.77, "ZBL": 2.631, "Kr–C": 2.372, "Molière": 2.39}, "formulas'_errors_in_%_of_r²SCAN's_distance": {"ZBL": 50.5, "Kr–C": 35.7, "Molière": 36.8}, "of_the_methods_but_Hartree–Fock": {"spread_in_%_of_r²SCAN's_distance": 4.3, "against_ZBL": "all stop the atoms closer together"}}, {"energy_eV": 3, "distance_Å": {"r²SCAN": 1.679, "LDA": 1.633, "PBE0": 1.686, "ωB97M-V": 1.69, "Hartree–Fock": 1.786, "MP2": 1.677, "CCSD(T)": 1.693, "ZBL": 2.186, "Kr–C": 2.043, "Molière": 2.081}, "formulas'_errors_in_%_of_r²SCAN's_distance": {"ZBL": 30.2, "Kr–C": 21.7, "Molière": 24.0}, "of_the_methods_but_Hartree–Fock": {"spread_in_%_of_r²SCAN's_distance": 3.5, "against_ZBL": "all stop the atoms closer together"}}, {"energy_eV": 10, "distance_Å": {"r²SCAN": 1.525, "LDA": 1.489, "PBE0": 1.527, "ωB97M-V": 1.526, "Hartree–Fock": 1.597, "MP2": 1.515, "CCSD(T)": 1.527, "ZBL": 1.749, "Kr–C": 1.692, "Molière": 1.75}, "formulas'_errors_in_%_of_r²SCAN's_distance": {"ZBL": 14.7, "Kr–C": 11.0, "Molière": 14.8}, "of_the_methods_but_Hartree–Fock": {"spread_in_%_of_r²SCAN's_distance": 2.5, "against_ZBL": "all stop the atoms closer together"}}, {"energy_eV": 30, "distance_Å": {"r²SCAN": 1.308, "LDA": 1.289, "PBE0": 1.308, "ωB97M-V": 1.309, "Hartree–Fock": 1.348, "MP2": 1.301, "CCSD(T)": 1.309, "ZBL": 1.4, "Kr–C": 1.384, "Molière": 1.456}, "formulas'_errors_in_%_of_r²SCAN's_distance": {"ZBL": 7.1, "Kr–C": 5.8, "Molière": 11.4}, "of_the_methods_but_Hartree–Fock": {"spread_in_%_of_r²SCAN's_distance": 1.6, "against_ZBL": "all stop the atoms closer together"}}, {"energy_eV": 100, "distance_Å": {"r²SCAN": 1.035, "LDA": 1.028, "PBE0": 1.036, "ωB97M-V": 1.037, "Hartree–Fock": 1.046, "MP2": 1.031, "CCSD(T)": 1.036, "ZBL": 1.068, "Kr–C": 1.067, "Molière": 1.146}, "formulas'_errors_in_%_of_r²SCAN's_distance": {"ZBL": 3.2, "Kr–C": 3.1, "Molière": 10.8}, "of_the_methods_but_Hartree–Fock": {"spread_in_%_of_r²SCAN's_distance": 0.9, "against_ZBL": "all stop the atoms closer together"}}, {"energy_eV": 300, "distance_Å": {"r²SCAN": 0.795, "LDA": 0.792, "PBE0": 0.795, "ωB97M-V": 0.796, "Hartree–Fock": 0.801, "MP2": 0.794, "CCSD(T)": 0.796, "ZBL": 0.805, "Kr–C": 0.807, "Molière": 0.879}, "formulas'_errors_in_%_of_r²SCAN's_distance": {"ZBL": 1.2, "Kr–C": 1.5, "Molière": 10.5}, "of_the_methods_but_Hartree–Fock": {"spread_in_%_of_r²SCAN's_distance": 0.5, "against_ZBL": "all stop the atoms closer together"}}, {"energy_eV": 1000, "distance_Å": {"r²SCAN": 0.55, "LDA": 0.549, "PBE0": 0.55, "ωB97M-V": 0.55, "Hartree–Fock": 0.551, "MP2": 0.55, "CCSD(T)": 0.55, "ZBL": 0.562, "Kr–C": 0.565, "Molière": 0.61}, "formulas'_errors_in_%_of_r²SCAN's_distance": {"ZBL": 2.2, "Kr–C": 2.8, "Molière": 11.0}, "of_the_methods_but_Hartree–Fock": {"spread_in_%_of_r²SCAN's_distance": 0.2, "against_ZBL": "all stop the atoms closer together"}}, {"energy_eV": 3000, "distance_Å": {"r²SCAN": 0.3841, "LDA": 0.3835, "PBE0": 0.384, "ωB97M-V": 0.3841, "Hartree–Fock": 0.3844, "ZBL": 0.3836, "Kr–C": 0.386, "Molière": 0.4017}, "formulas'_errors_in_%_of_r²SCAN's_distance": {"ZBL": -0.1, "Kr–C": 0.5, "Molière": 4.6}, "of_the_methods_but_Hartree–Fock": {"spread_in_%_of_r²SCAN's_distance": 0.1, "against_ZBL": "they disagree on the sign"}}]}, "momentum_transfer_cross_section": {"about": "The classical scattering integral of 1 − cos θ over the impact area, at that energy in the centre-of-mass frame, by our own quadrature. A calculated curve counts only where it's positive, so the pair's attraction is left out. The nuclear stopping is the energy that the moving atom loses to one at rest, integrated over the impact area, and so is that area times half its loss in a head-on collision. It's for the elements' mean masses, and leaves out electronic stopping.", "values": [{"energy_eV": 100, "area_Å²": {"r²SCAN": 3.96, "LDA": 3.89, "PBE0": 3.96, "ωB97M-V": 3.97, "Hartree–Fock": 4.07, "MP2": 3.93, "CCSD(T)": 3.96, "ZBL": 4.23, "Kr–C": 4.21, "Molière": 4.79}, "formulas'_errors_in_%_of_r²SCAN's_area": {"ZBL": 6.9, "Kr–C": 6.5, "Molière": 21.1}, "nuclear_stopping": {"V on Br": {"energy_in_the_laboratory_eV": 164, "eV_Å²": {"r²SCAN": 308.0, "ZBL": 329.0}}, "Br on V": {"energy_in_the_laboratory_eV": 257, "eV_Å²": {"r²SCAN": 483.0, "ZBL": 516.0}}}}, {"energy_eV": 300, "area_Å²": {"r²SCAN": 2.41, "LDA": 2.39, "PBE0": 2.41, "ωB97M-V": 2.42, "Hartree–Fock": 2.45, "MP2": 2.4, "CCSD(T)": 2.42, "ZBL": 2.48, "Kr–C": 2.49, "Molière": 2.93}, "formulas'_errors_in_%_of_r²SCAN's_area": {"ZBL": 2.7, "Kr–C": 3.4, "Molière": 21.4}, "nuclear_stopping": {"V on Br": {"energy_in_the_laboratory_eV": 491, "eV_Å²": {"r²SCAN": 564.0, "ZBL": 579.0}}, "Br on V": {"energy_in_the_laboratory_eV": 771, "eV_Å²": {"r²SCAN": 884.0, "ZBL": 908.0}}}}, {"energy_eV": 1000, "area_Å²": {"r²SCAN": 1.22, "LDA": 1.22, "PBE0": 1.22, "ωB97M-V": 1.23, "Hartree–Fock": 1.23, "MP2": 1.22, "CCSD(T)": 1.23, "ZBL": 1.26, "Kr–C": 1.27, "Molière": 1.51}, "formulas'_errors_in_%_of_r²SCAN's_area": {"ZBL": 2.9, "Kr–C": 4.0, "Molière": 23.1}, "nuclear_stopping": {"V on Br": {"energy_in_the_laboratory_eV": 1638, "eV_Å²": {"r²SCAN": 954.0, "ZBL": 981.0}}, "Br on V": {"energy_in_the_laboratory_eV": 2569, "eV_Å²": {"r²SCAN": 1500.0, "ZBL": 1540.0}}}}, {"energy_eV": 3000, "area_Å²": {"r²SCAN": 0.603, "LDA": 0.601, "PBE0": 0.603, "ωB97M-V": 0.603, "Hartree–Fock": 0.604, "ZBL": 0.617, "Kr–C": 0.625, "Molière": 0.706}, "formulas'_errors_in_%_of_r²SCAN's_area": {"ZBL": 2.2, "Kr–C": 3.6, "Molière": 17.1}, "nuclear_stopping": {"V on Br": {"energy_in_the_laboratory_eV": 4913, "eV_Å²": {"r²SCAN": 1410.0, "ZBL": 1440.0}}, "Br on V": {"energy_in_the_laboratory_eV": 7706, "eV_Å²": {"r²SCAN": 2210.0, "ZBL": 2260.0}}}}]}, "electronic_states": {"about": "In r²SCAN. The screening is the energy as a share of the bare nuclei's repulsion. The spin is the excess of electrons with one spin over those with the other, or 2S. Where S² is well over S(S + 1), the determinant mixes several spin states, and its spin needn't be the true ground state's. Other methods' spins are given where their lowest configuration's differs. A dipole is positive if the second atom's end is. The next configuration's energy is over the lowest's, and is given only where one that was run lies within 1 eV. It has to differ in its numbers of σ, π, δ or φ electrons, or of doubly filled orbitals.", "values": [{"distance_Å": 0.25, "screening": 0.185, "electrons": "24 σ, 24 π, 10 δ", "spin": 2, "S²": 2.01, "highest_filled_level_eV": -2.47, "dipole_D": 0.92, "next_configuration_eV": 0.87, "starts_tried": 18}, {"distance_Å": 0.3, "screening": 0.145, "electrons": "25 σ, 24 π, 9 δ", "spin": 2, "S²": 2.01, "highest_filled_level_eV": -3.15, "dipole_D": 1.11, "starts_tried": 18}, {"distance_Å": 0.35, "screening": 0.117, "electrons": "26 σ, 24 π, 8 δ", "spin": 0, "S²": 0.0, "highest_filled_level_eV": -3.35, "dipole_D": 1.93, "spin_in_other_methods": {"Hartree–Fock": 2}, "next_configuration_eV": 0.05, "starts_tried": 17}, {"distance_Å": 0.4, "screening": 0.092, "electrons": "26 σ, 24 π, 8 δ", "spin": 0, "S²": 0.0, "highest_filled_level_eV": -4.28, "dipole_D": 0.38, "starts_tried": 8}, {"distance_Å": 0.45, "screening": 0.0723, "electrons": "26 σ, 24 π, 8 δ", "spin": 0, "S²": 0.0, "highest_filled_level_eV": -4.23, "dipole_D": 0.73, "starts_tried": 7}, {"distance_Å": 0.5, "screening": 0.0579, "electrons": "26 σ, 24 π, 8 δ", "spin": 0, "S²": 0.0, "highest_filled_level_eV": -4.13, "dipole_D": 1.22, "starts_tried": 7}, {"distance_Å": 0.6, "screening": 0.0395, "electrons": "26 σ, 24 π, 8 δ", "spin": 0, "S²": 0.0, "highest_filled_level_eV": -3.91, "dipole_D": 2.29, "starts_tried": 9}, {"distance_Å": 0.7, "screening": 0.0282, "electrons": "25 σ, 25 π, 8 δ", "spin": 2, "S²": 2.0, "highest_filled_level_eV": -3.41, "dipole_D": 2.0, "next_configuration_eV": 0.39, "starts_tried": 12}, {"distance_Å": 0.8, "screening": 0.0203, "electrons": "24 σ, 26 π, 8 δ", "spin": 2, "S²": 2.01, "highest_filled_level_eV": -3.54, "dipole_D": 0.01, "next_configuration_eV": 0.11, "starts_tried": 15}, {"distance_Å": 0.9, "screening": 0.0144, "electrons": "25 σ, 25 π, 8 δ", "spin": 2, "S²": 2.01, "highest_filled_level_eV": -4.03, "dipole_D": 0.97, "spin_in_other_methods": {"Hartree–Fock": 4}, "next_configuration_eV": 0.2, "starts_tried": 19}, {"distance_Å": 1.0, "screening": 0.0101, "electrons": "25 σ, 26 π, 7 δ", "spin": 4, "S²": 6.01, "highest_filled_level_eV": -4.21, "dipole_D": 0.14, "spin_in_other_methods": {"LDA": 0, "Hartree–Fock": 6, "MP2": 0, "CCSD(T)": 0}, "next_configuration_eV": 0.42, "starts_tried": 28}, {"distance_Å": 1.1, "screening": 0.00711, "electrons": "26 σ, 26 π, 6 δ", "spin": 6, "S²": 12.01, "highest_filled_level_eV": -4.44, "dipole_D": 0.67, "spin_in_other_methods": {"LDA": 4}, "next_configuration_eV": 0.58, "starts_tried": 24}, {"distance_Å": 1.2, "screening": 0.00505, "electrons": "26 σ, 26 π, 6 δ", "spin": 6, "S²": 12.01, "highest_filled_level_eV": -4.03, "dipole_D": -0.06, "spin_in_other_methods": {"LDA": 2, "PBE0": 2, "ωB97M-V": 2, "MP2": 2, "CCSD(T)": 2}, "next_configuration_eV": 0.12, "starts_tried": 35}, {"distance_Å": 1.3, "screening": 0.00349, "electrons": "28 σ, 24 π, 6 δ", "spin": 0, "S²": 1.0, "highest_filled_level_eV": -4.1, "dipole_D": -0.58, "spin_in_other_methods": {"LDA": 2, "PBE0": 2, "ωB97M-V": 2, "Hartree–Fock": 2, "MP2": 2, "CCSD(T)": 2}, "next_configuration_eV": 0.34, "starts_tried": 23}, {"distance_Å": 1.4, "screening": 0.00234, "electrons": "28 σ, 24 π, 6 δ", "spin": 0, "S²": 1.0, "highest_filled_level_eV": -3.83, "dipole_D": -0.89, "spin_in_other_methods": {"LDA": 2, "PBE0": 2, "ωB97M-V": 2, "Hartree–Fock": 2, "MP2": 2, "CCSD(T)": 2}, "next_configuration_eV": 0.21, "starts_tried": 28}, {"distance_Å": 1.5, "screening": 0.00149, "electrons": "28 σ, 24 π, 6 δ", "spin": 0, "S²": 1.0, "highest_filled_level_eV": -3.79, "dipole_D": -1.04, "spin_in_other_methods": {"LDA": 2, "PBE0": 2, "ωB97M-V": 2, "Hartree–Fock": 4, "MP2": 2, "CCSD(T)": 2}, "next_configuration_eV": 0.01, "starts_tried": 29}, {"distance_Å": 1.6, "screening": 0.000838, "electrons": "27 σ, 25 π, 6 δ", "spin": 4, "S²": 6.02, "highest_filled_level_eV": -3.35, "dipole_D": -1.44, "spin_in_other_methods": {"LDA": 2, "ωB97M-V": 2, "CCSD(T)": 2}, "next_configuration_eV": 0.27, "starts_tried": 22}, {"distance_Å": 1.8, "screening": -2.4e-05, "electrons": "27 σ, 25 π, 6 δ", "spin": 4, "S²": 6.02, "highest_filled_level_eV": -3.67, "dipole_D": -1.9, "next_configuration_eV": 0.21, "starts_tried": 22}, {"distance_Å": 2.0, "screening": -0.000491, "electrons": "27 σ, 25 π, 6 δ", "spin": 4, "S²": 6.02, "highest_filled_level_eV": -4.02, "dipole_D": -2.53, "next_configuration_eV": 0.08, "starts_tried": 20}]}, "convergence_with_the_basis": [{"distance_Å": 0.4, "r²SCAN_eV": {"double_zeta": 2689.7, "triple_zeta": 2664.9, "quadruple_zeta": 2663.3}, "triple_over_quadruple_in_%": 0.1}, {"distance_Å": 0.8, "r²SCAN_eV": {"double_zeta": 297.3, "triple_zeta": 293.5, "quadruple_zeta": 292.8}, "triple_over_quadruple_in_%": 0.2}, {"distance_Å": 1.3, "r²SCAN_eV": {"double_zeta": 31.34, "triple_zeta": 31.08, "quadruple_zeta": 31.03}, "triple_over_quadruple_in_%": 0.2}, {"distance_Å": 1.6, "r²SCAN_eV": {"double_zeta": 6.06, "triple_zeta": 6.072, "quadruple_zeta": 6.061}, "triple_over_quadruple_in_%": 0.2}], "against_VASP": {"about": "How close VASP's PAW files can come. These are other runs than those above: r²SCAN without spin and with Fermi smearing of 0.3 eV, for the pair and its atoms, so that both codes treat spin and occupations alike. The values are free energies. VASP had its PBE-made files, a cubic box of 11 Å and the stated cutoff. Its error is against PySCF with all electrons, and includes those of its frozen cores, its overlapping spheres, its cutoff and its box, and that of PySCF's basis. The box's reached 3.5% in tests with Cs, at 3 eV. VASP's error is given as a percentage only where the all-electron repulsion is over 3 eV. A null is a run that didn't converge or finish, as VASP's may not where its spheres overlap far.", "values": [{"distance_Å": 0.9, "all_electrons_eV": 182.7, "VASP_eV": {"V and Br at 400 eV": 93.48, "V_pv and Br at 400 eV": 112.4, "V_sv_GW and Br_GW at 900 eV": 142.4}, "error_in_%": {"V and Br at 400 eV": -48.8, "V_pv and Br at 400 eV": -38.5, "V_sv_GW and Br_GW at 900 eV": -22.1}}, {"distance_Å": 1.0, "all_electrons_eV": 115.1, "VASP_eV": {"V and Br at 400 eV": 70.08, "V_pv and Br at 400 eV": 76.16, "V_sv_GW and Br_GW at 900 eV": 92.71}, "error_in_%": {"V and Br at 400 eV": -39.1, "V_pv and Br at 400 eV": -33.8, "V_sv_GW and Br_GW at 900 eV": -19.4}}, {"distance_Å": 1.1, "all_electrons_eV": 73.87, "VASP_eV": {"V and Br at 400 eV": 53.06, "V_pv and Br at 400 eV": 54.04, "V_sv_GW and Br_GW at 900 eV": 62.15}, "error_in_%": {"V and Br at 400 eV": -28.2, "V_pv and Br at 400 eV": -26.8, "V_sv_GW and Br_GW at 900 eV": -15.9}}, {"distance_Å": 1.2, "all_electrons_eV": 47.25, "VASP_eV": {"V and Br at 400 eV": 39.42, "V_pv and Br at 400 eV": 38.35, "V_sv_GW and Br_GW at 900 eV": 41.59}, "error_in_%": {"V and Br at 400 eV": -16.6, "V_pv and Br at 400 eV": -18.8, "V_sv_GW and Br_GW at 900 eV": -12.0}}, {"distance_Å": 1.3, "all_electrons_eV": 29.43, "VASP_eV": {"V and Br at 400 eV": 27.47, "V_pv and Br at 400 eV": 26.18, "V_sv_GW and Br_GW at 900 eV": 27.11}, "error_in_%": {"V and Br at 400 eV": -6.6, "V_pv and Br at 400 eV": -11.0, "V_sv_GW and Br_GW at 900 eV": -7.9}}, {"distance_Å": 1.4, "all_electrons_eV": 17.69, "VASP_eV": {"V and Br at 400 eV": 17.75, "V_pv and Br at 400 eV": 16.91, "V_sv_GW and Br_GW at 900 eV": 16.91}, "error_in_%": {"V and Br at 400 eV": 0.4, "V_pv and Br at 400 eV": -4.4, "V_sv_GW and Br_GW at 900 eV": -4.4}}, {"distance_Å": 1.5, "all_electrons_eV": 9.863, "VASP_eV": {"V and Br at 400 eV": 10.37, "V_pv and Br at 400 eV": 9.93, "V_sv_GW and Br_GW at 900 eV": 9.653}, "error_in_%": {"V and Br at 400 eV": 5.1, "V_pv and Br at 400 eV": 0.7, "V_sv_GW and Br_GW at 900 eV": -2.1}}, {"distance_Å": 1.6, "all_electrons_eV": 4.631, "VASP_eV": {"V and Br at 400 eV": 5.069, "V_pv and Br at 400 eV": 4.855, "V_sv_GW and Br_GW at 900 eV": 4.573}, "error_in_%": {"V and Br at 400 eV": 9.5, "V_pv and Br at 400 eV": 4.8, "V_sv_GW and Br_GW at 900 eV": -1.2}}, {"distance_Å": 1.8, "all_electrons_eV": -1.092, "VASP_eV": {"V and Br at 400 eV": -0.948, "V_pv and Br at 400 eV": -0.984, "V_sv_GW and Br_GW at 900 eV": -1.124}}, {"distance_Å": 2.0, "all_electrons_eV": -3.367, "VASP_eV": {"V and Br at 400 eV": -3.358, "V_pv and Br at 400 eV": -3.33, "V_sv_GW and Br_GW at 900 eV": -3.389}}, {"distance_Å": 2.2, "all_electrons_eV": -4.036, "VASP_eV": {"V and Br at 400 eV": -4.053, "V_pv and Br at 400 eV": -4.021, "V_sv_GW and Br_GW at 900 eV": -4.05}}]}, "notes_on_the_results": {"doubts": ["At 1.6, 2 Å a coupled-cluster amplitude is over 0.25, so one determinant describes the pair poorly, and MP2 and CCSD(T) are less sure there."]}, "run_times": ["a free atom's levels in PySCF, in r²SCAN and then Hartree–Fock, to choose its frozen core, 2 runs (1 atoms): 5 s each on 16 vCPUs (AMD EPYC).", "all-electron runs of a free atom in PySCF: a search of its configurations in r²SCAN, and then LDA, PBE0, ωB97M-V, Hartree–Fock, MP2 and CCSD(T), 2 runs (1 atoms): 13 to 179 s each on 16 vCPUs (AMD EPYC).", "all-electron runs of the pair at each distance in PySCF: a search of its configurations in r²SCAN, and then LDA, PBE0, ωB97M-V, Hartree–Fock, MP2 and CCSD(T) (2 atoms): 3,190 s on 32 vCPUs (AMD EPYC).", "a search of the pair's configurations, in all-electron Hartree–Fock in PySCF (2 atoms): 848 s on 16 vCPUs (AMD EPYC).", "all-electron runs of a free atom in PySCF, from each high-spin filling of its s and d orbitals: r²SCAN, LDA, PBE0, ωB97M-V, Hartree–Fock, MP2 and CCSD(T) (1 atoms): 87 s on 16 vCPUs (Intel Xeon).", "all-electron r²SCAN single points without spin in PySCF, of the pair and its atoms (2 atoms): 122 s on 16 vCPUs (AMD EPYC)."]}